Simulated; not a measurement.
{"formula": "Ca3Al3NbSi2O14", "space_group": "P321", "property": "point defect", "of": {"defect": "Pr on Ca's site"}, "method": {"name": "r²SCAN supercell at one k-point, searched from several starting structures in PBEsol, relaxed in VASP, given its energies by single points in our DFT code, corrected for its size, and set against HSE06's band edges, with the 4f electrons of Pr held in the core, as many as Pr³⁺ has", "program": "VASP 6.6.1 for the supercells' structures, with our DFT code for their energies, our DFT code for the band edges and the permittivity, and pydefect 0.10.1 for the correction", "known_error": "This sort of defect wasn't checked systematically, but donors' levels deeper than 0.1 eV were 0.4 eV from measured ones on average, and anion vacancies' 0.6 eV; any level at which the 4f shell of Pr gains or loses an electron is missing, and so is any charge that needs one; formation energies were 0.5 eV off for Schottky and Frenkel pairs, nearly all in halides, and a like calculation of neutral oxygen vacancies was 0.8 eV off. All those tests but the oxygen vacancies' had VASP's energies for the supercells, and not our DFT code's. The cells weren't relaxed again in our DFT code, which would usually change the energies only slightly. A capture's relaxation and emission peak are more sensitive to that."}, "notes": ["Charges from +1 to −1 were calculated, in a supercell of 69 atoms whose images lie 9.4 Å apart. There, at one mean-value k-point, away from Γ, VASP relaxed ten defect structures with PBEsol, and then, with r²SCAN, the best at each charge that the defect held. A relaxation stops, often at its first step in the second functional, once it is predicted to gain under 4 meV more in the first or 8 meV in the second, and that gain is counted. One that runs out of steps may have up to 50 meV left. The size correction (after Kumagai and Oba) uses a static permittivity of 14.0 to 17.0 by axis.", "Only the nearest neighbours are listed, so longer bonds may be left out. In such a compound of Nb, HSE06's gap may be too wide as well as too narrow, and the levels' depths err with it. The edges' error also passes into the formation energies of charged states, and of those with a shallow or localised carrier.", "The remaining notes are on the crystal's structure and ground state.", "In a wide-gap oxide of Ti, V, Nb, Ta, Mo or W, the gap in r²SCAN is typically 0 to 15% below the measured edge of absorption, by our tests."], "caution": "Some of these results are doubtful; see the notes after them.", "structure": {"cell": {"a": 8.011, "c": 4.911}, "sites": [["Ca", "3e", 0.4232, 0, 0], ["Al", "3f", 0.7435, 0, 0.5], ["Nb", "1a", 0, 0, 0], ["Si", "2d", "1/3", "2/3", 0.4558], ["O", "2d", "1/3", "2/3", 0.7812], ["O", "6g", 0.0905, 0.2269, 0.7579], ["O", "6g", 0.155, 0.6835, 0.3197]], "relaxed_in": "r²SCAN", "starting_structure": "a calculated one from the Materials Cloud three-dimensional crystals database, as copied in the data set Massive Atomic Diversity"}, "values": {"host_band_gap_eV": 5.59, "stable_charges": [1, 0], "further_charges_may_be_stable": true, "transition_levels": [{"charges": "+1/0", "above_valence_band_eV": 4.36, "below_conduction_band_eV": 1.23, "kind": "electron localised at the defect"}], "formation_energy_with_fermi_level_at_valence_band_top_eV": {"+1": -3.78, "0": 0.58}, "formation_energy_with_fermi_level_in_mid_gap_eV": -0.98, "growth_for_these_energies": {"favours_the_defect": "most", "chemical_potentials_from_elements_at_0_K_eV": {"Pr": -3.88, "Ca": -3.14}, "in_equilibrium_with": ["the phases into which the crystal would decompose, in its place", "solid Al₂O₃ from the Materials Project", "solid Ca₂Nb₂O₇ from the Materials Project", "solid CaNb₂O₄ from the Materials Project", "solid PrNbO₄ from the Materials Project", "solid Ca₂AlNbO₆ from Alexandria"]}, "unpaired_electrons_outside_4f_shells": {"+1": 0, "0": 1}, "capture_of_a_carrier": {"charge_before": 0, "captures": "hole", "zero_phonon_line_eV": 4.36, "relaxation_energy_eV": 1.2, "mean_phonon_energy_meV": 72, "huang_rhys_factor": 16.7, "classical_barrier_to_nonradiative_capture_eV": 2.1, "emission_peak_if_radiative_eV": 3.17, "emission_width_at_300_K_eV": 0.73}}, "ground_state": {"method": "r²SCAN", "program": "our DFT code", "energy_above_hull_meV_per_atom": 17, "magnetic_order": "none"}, "notes_on_the_results": {"notes": ["Aligned by the mean electrostatic potential, HSE06's valence-band top lies 0.77 eV below r²SCAN's, and its conduction-band bottom 0.39 eV above r²SCAN's, whose gap is 4.43 eV with the supercell's settings. Unless it is said below, a deep level stays put while those edges move, so its depth changes by that edge's shift.", "The formation energies and levels are from single points in our DFT code with r²SCAN, at the same k-point, on the structures that VASP relaxed: the perfect cell's and the defect's at a charge of +1, and also as the trapped electron distorts it. The elements' energies are our DFT code's too, as the chemical potentials are. The structures, the spins, the orbitals that decide which states count and the relaxation that follows a capture are VASP's. So are r²SCAN's own gap and band edges above, and the energy by which the perfect crystal traps a carrier, which therefore compares only roughly with the energies here. Our DFT code holds the 4f electrons of Pr in the core too, with an f projector that was set by agreement with VASP.", "At the level (+1/0) the electron is localised on a single Nb (one with 6 O neighbours). Its energy is taken from the orbital that it fills, in the distorted cell with that orbital empty, since r²SCAN would spread it out, and moves with the conduction-band bottom from r²SCAN to HSE06. It isn't known whether the defect can turn negative, since no starting structure put a second electron into the first one's distortion.", "At a charge of +1, it has 8 O at 2.38 to 2.79 Å, where Ca had 8 O at 2.36 to 2.84 Å. At a charge of 0 the defect has the localised electron. 81% of its orbital is on one Nb. The Nb's 6 bonds to O, of 1.96 to 2.04 Å, lengthen by between 0.01 and 0.17 Å.", "The competing phases have Pr only as trivalent, so a real phase with another valence could raise the defect's least cost. These energies put the crystal 17 meV per atom above its competing phases of other formulas, which is within the functional's error, so it is taken as level with them, which narrows the chemical potentials' range or fixes them.", "At a charge of 0 the defect can capture a hole from the valence-band top, which frees 4.36 eV. The atoms then move, by 3.3 amu^½ Å in mass-weighted distance, and give 1.20 eV to phonons, so the emission peaks at 3.17 eV. Of that relaxation, 0.46 eV is the correction for the cell's size, mostly for the ions' polarisation beyond it. The motion and its forces are only those within the cell. By the forces that set off that motion, the phonons' mean energy is 72 meV, and so the Huang–Rhys factor is 17. That makes the band 0.69 eV wide at half its height in the cold, and 0.73 eV at 300 K. The two states' parabolas cross 2.1 eV up, which is the classical barrier to capture without light. Any error in HSE06's gap passes into these energies. Stiff modes rule the phonons' mean energy, so the Huang–Rhys factor is a lower bound. This isn't the light of a transition within Pr's own d or f shells, which wasn't calculated. The hole is taken from its band's edge, though by this method it first traps itself in this crystal, by 1.19 eV, which would lower the zero-phonon line by as much. In our tests in GaN, this method's emission peaks were 0.15 to 0.9 eV too low.", "The 4f electrons of Pr are held in the core, so any band edge, level or trapping that they would bring is left out. At a charge of −1 the extra electrons spread widely from each of the search's usual starting structures that settled in PBEsol, whose conduction band lies too low. So four distorted starting structures were relaxed again at a k-point where that band lies 0.12 eV higher. None gave a settled structure with those electrons localised in the gap. A DX centre isn't ruled out.", "By this method an electron also traps itself in the perfect crystal, by 0.92 eV, so no more than the rest of its depth binds it to the defect.", "O₂ is taken as no richer than at 1000 K and 1 bar, and all else is at 0 K. With the Fermi level less than 3.78 eV above the valence-band top its energy is below zero, so it would form until it had pushed the Fermi level back."]}, "run_times": {"this_property": ["Our DFT code, r²SCAN single point (23 atoms, 36 k-points): 12 s on 4 vCPUs (AMD EPYC).", "Our DFT code, HSE06 single point with band energies (23 atoms, 36 k-points, bands at 5 k-points): 79 s on 16 vCPUs (AMD EPYC).", "Our DFT code, r²SCAN single point with band energies (23 atoms, 72 k-points, bands at 4 k-points): 16 s on 4 vCPUs (AMD EPYC).", "Our DFT code, r²SCAN DFPT Γ-point phonons, permittivity and Born charges with their ground state (23 atoms, 36 k-points, further k-points of its own for the field's response): 42 s on 16 vCPUs (AMD EPYC).", "pydefect, finite-size charge corrections, 16 runs: 2 to 4 s each on 4 vCPUs (AMD EPYC), summing to 37 s.", "Our DFT code, r²SCAN single point, 2 runs (69 atoms, 1 k-point, charged cell): 11 to 15 s each on 16 vCPUs (Intel Xeon).", "Our DFT code, r²SCAN single point (69 atoms, 1 k-point): 10 s on 4 vCPUs (Intel Xeon).", "Our DFT code, r²SCAN single point with band energies (23 atoms, 72 k-points, bands at 13 k-points): 46 s on 4 vCPUs (Intel Xeon).", "Its runs, timed or not, include those on the perfect crystal, and any on an element, but not those behind its hull of competing phases."]}}